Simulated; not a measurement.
{"formula": "BaLaPt2As2", "space_group": "P-3m1", "property": "relaxed structure and formation energy", "method": {"name": "r²SCAN", "program": "our DFT code", "known_error": "On compounds other than oxides and halides in our tests, it missed measured formation enthalpies by 0.06 eV per atom and volumes by 1.6% on average. Its competing phases and elements may have used any of our builds. Put on one zero, their energies agreed within 0.13 meV per atom in nine of ten, but about one magnetic run in fifty ended in another state."}, "notes": ["A learned potential took the relaxation's first steps, and DFT finished it. No distortion of lower symmetry was looked for, except any that an order of spins or orbitals brings, so the crystal may be unstable against one.", "The values with spin–orbit coupling rest on a further run, with no atom moved. All the others leave it out. In our tests on six compounds, our DFT code and VASP differed by 0.01 eV per atom on average in the coupling's effect on the formation energy.", "The hull is built from a list of measured and predicted phases of these elements, in the same method. Most of those were relaxed by a learned potential and then loosely by DFT, which in a few left the potential's cell as it was.", "In our tests the cohesive energies of 22 transition metals missed by 0.4 eV per atom on average, and a compound carries its elements' errors in proportion.", "The states at the Fermi level are averaged over about 0.1 eV.", "Our list of phases has no other structure of this formula, so none was compared."], "structure": {"cell": {"a": 4.353, "c": 8.902}, "sites": [["Ba", "1a", 0, 0, 0], ["La", "1b", 0, 0, 0.5], ["Pt", "2d", "1/3", "2/3", 0.2719], ["As", "2d", "1/3", "2/3", 0.7336]], "relaxed_in": "r²SCAN", "before_relaxation": {"source": "a guess, made by putting other elements into a known structure and scaling its cell", "space_group": "P-3m1", "cell": {"a": 4.418, "c": 8.792}, "sites": [["Ba", "1a", 0, 0, 0], ["La", "1b", 0, 0, 0.5], ["Pt", "2d", "1/3", "2/3", 0.2671], ["As", "2d", "1/3", "2/3", 0.7274]]}}, "values": {"formation_energy_eV_per_atom": -1.325, "energy_above_hull_meV_per_atom": 0, "cohesive_energy_eV_per_atom": 5.17, "band_gap_eV": 0.0, "states_at_fermi_level_per_eV_per_atom": 0.22, "unenhanced_sommerfeld_coefficient_mJ_per_K2_per_mol_of_atoms": 0.51, "density_g_per_cm3": 9.28, "volume_Å3_per_atom": 24.35, "magnetic_order": "none", "formation_energy_with_spin_orbit_eV_per_atom": -1.306, "band_gap_with_spin_orbit_eV": 0.0, "states_at_fermi_level_with_spin_orbit_per_eV_per_atom": 0.24, "dimensions_of_bonding": 3, "is_polar": false, "nearest_neighbours_Å": {"Pt–As": 2.51, "La–Pt": 3.23, "Ba–As": 3.46}, "neighbours": {"Ba": "6 As at 3.46 Å [BaAs₆ octahedron, angles 78 to 102°]", "La": "6 Pt at 3.23 Å and 6 As at 3.26 Å [LaAs₆ octahedron, angles 84 to 96°]", "Pt": "3 As at 2.51 Å and 3 La at 3.23 Å [PtAs₃ trigonal plane]", "As": "3 Pt at 2.51 Å, 3 La at 3.26 Å and 3 Ba at 3.46 Å"}, "shortest_distances_of_other_pairs_Å": {"Ba–Pt": 3.49}, "lowest_mixture_of_other_formulas": [{"formula": "BaPtAs", "space_group": "P2_13", "share_of_atoms": 0.5, "formation_energy_eV_per_atom": -1.157, "structure_is_from": "the Materials Project"}, {"formula": "LaPtAs", "space_group": "P6_3/mmc", "share_of_atoms": 0.5, "formation_energy_eV_per_atom": -1.473, "structure_is_by_analogy": true}], "energy_above_that_mixture_meV_per_atom": -10}, "notes_on_the_results": {"notes": ["Through its 6 As, Ba shares faces with 2 La, edges with 6 Ba and 6 Pt, and corners with 12 La and 6 Pt. Through its 6 As, La shares faces with 2 Ba, edges with 6 La and 6 Pt, and corners with 12 Ba and 6 Pt. Through its 3 As, Pt shares edges with 3 Ba and 3 La, and corners with 3 Ba, 3 La and 6 Pt (Pt–As–Pt 120°).", "The formation energy is relative to bcc Ba, double hcp La, fcc Pt and black As (not its usual form).", "No lower state came from starting with parallel spins."]}, "run_times": {"relaxation_and_ground_state": ["The learned potential PET-MAD, first guess at the structure, which DFT may not use (6 atoms): 9 s on 4 vCPUs (AMD EPYC).", "Our DFT code, r²SCAN single point, 5 runs (6 atoms): from 8 s (243 k-points, light settings) to 16 s (882 k-points) on 4 vCPUs (AMD EPYC), summing to 56 s.", "Our DFT code, r²SCAN relaxation (6 atoms, 375 k-points, 5 steps): 17 s on 4 vCPUs (AMD EPYC).", "Our DFT code, r²SCAN single point with band energies (6 atoms, 405 k-points, bands at 208 k-points): 16 s on 4 vCPUs (AMD EPYC).", "Our DFT code, r²SCAN single point with density of states (6 atoms, 196 k-points, 1,568-point k-mesh for the density of states): 17 s on 4 vCPUs (AMD EPYC).", "Our DFT code, r²SCAN+SOC single point with density of states (6 atoms, 196 k-points, 1,568-point k-mesh for the density of states): 43 s on 16 vCPUs (Intel Xeon).", "Together these used 19 vCPU-minutes."]}}